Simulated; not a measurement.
{"formula": "Rb2KGaSb2", "space_group": "Ibam", "property": "orbital make-up of the electronic states", "method": {"name": "r²SCAN+rVV10, with Löwdin's projections of the states", "program": "our DFT code", "known_error": "In our tests on 61 crystals, our DFT code and VASP agreed within 0.05 eV on a centre and 1 point on a share nine times in ten, but another choice of orbitals often changes a share by 10 to 60% of itself, and typically moves a centre by 0.1 eV, or by 0.3 for an early metal's d and 0.7 for a metal's p."}, "notes": ["Our DFT code projects the states on free atoms' orbitals, made orthogonal by Löwdin's method, and our own script averages over energy, so counts and shares are approximate.", "A shell's centre is the mean energy of the middle 80% of its filled states, over all its element's atoms, and its marks are the means around their 10% and 90% points. Its count includes its share of the bonds, so a formally empty shell has one too.", "Energies are from the valence-band top, and states are counted down to −17 eV. A shell may have gaps between its marks, so its centre is a mean and needn't be a level. Weight in a distant band can pull a mark far out, and the centre too.", "The shares of the highest filled and the lowest empty state are means over any states that are degenerate with them. Those within 0.3 eV can differ, since a flatter band nearby can outweigh that state.", "The rest of the states lies in shells that aren't named, such as most elements' outer s, or in no orbital, as between the atoms. At the lowest empty state it is so large that the named shells are a poor description. Most metals' empty p shells aren't projected on, so their neighbours' counts and shares take in part of that weight.", "These states are calculated without spin–orbit coupling, which would split Rb 4p and Sb 5p.", "The remaining notes are on the crystal's structure and ground state.", "Without spin–orbit coupling, a narrow gap in r²SCAN+rVV10 of a compound of Sb, Te, Hg or Tl can be too wide as well as too narrow."], "structure": {"cell": {"a": 8.161, "b": 15.448, "c": 7.308}, "sites": [["Rb", "8j", 0.2238, 0.3294, 0], ["K", "4a", 0, 0, 0.25], ["Ga", "4b", 0.5, 0, 0.25], ["Sb", "8j", 0.1847, 0.5912, 0]], "relaxed_in": "r²SCAN+rVV10", "starting_structure": "a calculated one from the Open Quantum Materials Database"}, "values": {"filled_shells": {"Rb 4p": {"electrons_per_atom": 6.0, "centre_eV": -12.1, "lower_mark_eV": -12.2, "upper_mark_eV": -12.0}, "K 3p": {"electrons_per_atom": 6.0, "centre_eV": -14.8, "lower_mark_eV": -14.9, "upper_mark_eV": -14.7}, "Ga 4s": {"electrons_per_atom": 1.2, "centre_eV": -6.01, "lower_mark_eV": -9.5, "upper_mark_eV": -4.3}, "Ga 4p": {"electrons_per_atom": 2.0, "centre_eV": null, "lower_mark_eV": null, "upper_mark_eV": -0.9}, "Sb 5s": {"electrons_per_atom": 1.6, "centre_eV": -8.13, "lower_mark_eV": -9.5, "upper_mark_eV": -4.9}, "Sb 5p": {"electrons_per_atom": 4.2, "centre_eV": -1.14, "lower_mark_eV": -3.7, "upper_mark_eV": -0.2}}, "shares_within_0.3_eV_of_the_valence_band_top_percent": {"Sb 5p": 91, "Ga 4p": 1, "the rest": 8}, "shares_within_0.3_eV_of_the_conduction_band_bottom_percent": {"Sb 5p": 31, "Ga 4s": 26, "Ga 4p": 3, "Sb 5s": 2, "the rest": 39}, "shares_of_the_highest_filled_state_percent": {"Sb 5p": 96, "the rest": 4}, "shares_of_the_lowest_empty_state_percent": {"Sb 5p": 24, "Ga 4s": 24, "Ga 4p": 5, "Sb 5s": 3, "the rest": 44}}, "ground_state": {"method": "r²SCAN+rVV10", "program": "our DFT code", "energy_above_hull_meV_per_atom": 10, "magnetic_order": "none"}, "notes_on_the_results": {"notes": ["Part of Ga 4p lies far down, among the s bands, which pull its lower mark down to −8.7 eV, and can pull its centre too, which comes out at −3.38 eV, so neither is given as a value.", "The highest energy at which Rb 4p holds most of the states is −11.96 eV, and the next band begins 2.20 eV above that. The highest energy at which K 3p holds most of the states is −14.61 eV, and the next band begins 2.40 eV above that."]}, "run_times": {"this_property": ["Our DFT code, r²SCAN+rVV10 single point with density of states (12 atoms, 4×4×4 k-mesh, 9×9×9 k-mesh for the density of states): 29 s on 16 vCPUs (AMD EPYC)."]}}